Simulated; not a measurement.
{"material": "RhSi on N-terminated diamond(001)", "family": "contacts to diamond", "design": {"semiconductor": "diamond", "face": "(001)", "contact": "RhSi", "termination": "N"}, "name": "RhSi on N-terminated diamond(001)", "semiconductor": "diamond", "semiconductor_face": "(001)", "contact": "RhSi", "contact_structure": "FeSi type", "contact_space_group": "P2_13", "spin": "none, so any magnetic order is left out", "terminating_element": "N", "segregated_element": null, "method": "Periodic cells of alternating semiconductor and contact, each with two interfaces and its own orientation of the contact, which takes the strain. The learned potential PET-MAD chose each cell's endings and arrangement. Our DFT code then relaxed all but the semiconductor's middle in r²SCAN (PAW, 480 eV). A barrier joins r²SCAN's Fermi level to the bulk's HSE06 band edges through the electrostatic potential in that middle, with spin–orbit coupling in the valence edge. It and the interface energy are means of the cell's two interfaces. The interface energy is against the bulk semiconductor and the strained contact, whose strain energy is the learned potential's, at the chemical potentials given, which are in the middle of any range that is left free, and against the pure element for any added atoms. That with no reservoir has each cell at the potentials that favour it least, of those that the two crystals allow. A relaxation has settled once its forces are under 0.12 eV/Å and the next step promises under 0.03 eV, or once they are under 0.35 eV/Å and two steps have gained under 0.03 eV.", "check_against_measurements": {"summary": "This method failed its comparison with measurements on such contacts. Against published hole barriers of 38 contacts on bare or terminated diamond, it was 0.62 eV off (root mean square), and 0.31 eV too high on average. The difference between two contacts or terminations was 0.66 eV off, which ties with the 0.67 eV of predicting none. Compounds and interface energies are unchecked. That comparison came before terminated faces were made to keep their order, and a rerun of most of those cases was no better. The calculated gap is 5.30 eV, against a measured 5.47 (as quoted by Baumann and Nemanich, Journal of Applied Physics 83, 2072, 1998). So these values are this method's, and aren't known to be a real contact's.", "properties": {}}, "notes": ["with one cell, the barrier is that of the arrangement found, and another search could give a different one", "every interface is clean and at 0 K; the search lets the outer 3 to 4 Å of each crystal mix, which for a reactive metal can take up most or all of the contact, as that may be only 11 Å thick", "the search is short and can miss the lowest arrangement, and the barriers have no image lowering or band bending", "the k-mesh is shifted to leave out the zone's centre, so states at a band's very edge aren't sampled; a negative barrier means that the Fermi level lies in the band, and its size is rough", "VASP supplied the band edges' small steps from the k-mesh to the true extrema, and the spin–orbit shift", "each face has one terminating atom for each of its outer atoms, and the search favoured arrangements that keep that layer on it under the contact"], "electron_barrier_eV": 3.07, "hole_barrier_eV": 2.23, "hse06_band_gap_eV": 5.3, "interface_energy_J_per_m2": 3.48, "interface_energy_with_no_reservoir_J_per_m2": 3.59, "values_are": "means over the cells", "cells_without_a_result": 0, "barrier_standard_error_eV": 0.17, "barrier_standard_error_is": "from the 0.17 eV by which such a contact's cells usually scatter", "chemical_potentials_against_the_elements_eV": {"C": 0.0, "Rh": -0.81, "Si": -0.81}, "cells": [{"contact_face": "(110)", "contact_strains_percent": [-1.2, -6.9], "area_angstrom2": 57.1, "formula": "C171N18Rh32Si33", "electron_barrier_eV": 3.07, "hole_barrier_eV": 2.23, "interface_energy_J_per_m2": 3.48, "k_mesh": [4, 4, 1], "largest_force_eV_per_angstrom": 0.344, "relaxation_settled": true, "thickest_mixed_layer_angstrom": 0.0, "contact_atoms": 65, "contact_atoms_over_3.6_angstrom_from_the_semiconductors": 51, "structure_from_the_learned_potential": {"lattice_angstrom": [[-7.553, 0.0, 0.0], [-2.518, -7.553, 0.0], [0.187, 1.562, 33.692]], "species": ["Si", "Si", "Rh", "Rh", "Rh", "Rh", "Rh", "Rh", "Rh", "Si", "Rh", "Si", "Si", "Si", "Si", "N", "N", "N", "N", "N", "N", "N", "N", "N", "C", "C", "C", "C", "C", "C", "C", "C", "C", "C", "C", "C", "C", "C", "C", "C", "C", "C", "C", "C", "C", "C", "C", "C", "C", "C", "C", "C", "C", "C", "C", "C", "C", "C", "C", "C", "C", "C", "C", "C", "C", "C", "C", "C", "C", "C", "C", "C", "C", "C", "C", "C", "C", "C", "C", "C", "C", "C", "C", "C", "C", "C", "C", "C", "C", "C", "C", "C", "C", "C", "C", "C", "C", "C", "C", "C", "C", "C", "C", "C", "C", "C", "C", "C", "C", "C", "C", "C", "C", "C", "C", "C", "C", "C", "C", "C", "C", "C", "C", "C", "C", "C", "C", "C", "C", "C", "C", "C", "C", "C", "C", "C", "C", "C", "C", "C", "C", "C", "C", "C", "C", "C", "C", "C", "C", "C", "C", "C", "C", "C", "C", "C", "C", "C", "C", "C", "C", "C", "C", "C", "C", "C", "C", "C", "C", "C", "C", "C", "C", "C", "C", "C", "C", "C", "C", "C", "C", "C", "C", "C", "C", "C", "C", "C", "C", "C", "C", "C", "C", "C", "C", "N", "N", "N", "N", "N", "N", "N", "N", "N", "Si", "Si", "Si", "Si", "Rh", "Rh", "Rh", "Rh", "Rh", "Rh", "Si", "Rh", "Si", "Rh", "Si", "Si", "Si", "Si", "Si", "Si", "Rh", "Rh", "Rh", "Rh", "Rh", "Rh", "Rh", "Rh", "Si", "Si", "Si", "Si", "Si", "Si", "Si", "Si", "Rh", "Rh", "Rh", "Rh", "Rh", "Rh", "Rh", "Rh", "Si", "Si", "Si", "Si", "Si", "Si"], "cartesian_positions_angstrom": [[-3.217, -0.276, -11.719], [-8.264, -4.064, -11.731], [-7.552, -1.827, -11.618], [-5.031, -5.425, -11.59], [-7.533, -6.191, -11.023], [-2.53, -2.551, -10.961], [-5.078, -1.465, -10.859], [-2.504, -5.301, -10.762], [-1.547, -0.015, -9.966], [-9.102, -7.518, -9.752], [-6.322, -3.719, -9.677], [-3.914, -4.004, -9.391], [-5.997, -6.207, -9.344], [-3.526, -1.28, -9.225], [-8.696, -3.744, -9.233], [-6.302, -7.533, -8.002], [-3.741, -2.537, -7.977], [-6.35, -0.003, -7.978], [-6.301, -2.494, -7.969], [-6.256, -5.037, -7.972], [-8.802, -5.013, -7.949], [-3.777, -5.03, -7.924], [-1.241, -2.518, -7.93], [-3.788, -7.558, -7.902], [-7.608, -7.554, -7.164], [-2.543, -7.551, -7.145], [-5.068, -2.521, -7.138], [-7.541, -2.518, -7.13], [-2.515, -5.037, -7.126], [-7.576, -5.033, -7.121], [-4.984, -7.55, -7.101], [-2.473, -2.538, -7.097], [-4.996, -5.02, -7.096], [-5.049, -1.256, -6.248], [-7.56, -6.301, -6.246], [-7.552, -1.261, -6.222], [-2.526, -6.288, -6.225], [-7.532, -3.779, -6.22], [-5.033, -3.769, -6.215], [-2.516, -1.267, -6.218], [-2.514, -3.786, -6.211], [-5.033, -6.291, -6.214], [-3.78, -1.258, -5.352], [-6.299, -1.251, -5.34], [-8.819, -6.299, -5.35], [-6.295, -6.304, -5.342], [-3.776, -6.286, -5.33], [-3.774, -3.767, -5.328], [-6.29, -3.773, -5.328], [-8.805, -3.782, -5.336], [-1.255, -1.264, -5.332], [-6.289, 0.005, -4.448], [-6.297, -5.04, -4.448], [-8.81, -5.041, -4.449], [-3.785, -0.007, -4.447], [-6.291, -2.513, -4.444], [-3.774, -5.03, -4.442], [-3.776, -2.509, -4.444], [-3.774, -7.549, -4.448], [-1.261, -2.523, -4.44], [-2.518, -5.036, -3.561], [-2.518, -2.518, -3.561], [-7.553, -5.036, -3.561], [-7.553, -2.518, -3.561], [-7.553, 0.0, -3.561], [-5.036, -5.036, -3.561], [-5.036, -2.518, -3.561], [-5.036, 0.0, -3.561], [-2.518, 0.0, -3.561], [-2.518, -3.777, -2.67], [-2.518, -1.259, -2.67], [-7.553, -3.777, -2.67], [-7.553, -1.259, -2.67], [-2.518, -6.294, -2.67], [-5.036, -3.777, -2.67], [-5.036, -1.259, -2.67], [-7.553, -6.294, -2.67], [-5.036, -6.294, -2.67], [-8.812, -6.294, -1.78], [-1.259, -3.777, -1.78], [-6.294, -6.294, -1.78], [-6.294, -3.777, -1.78], [-6.294, -1.259, -1.78], [-3.777, -6.294, -1.78], [-3.777, -3.777, -1.78], [-3.777, -1.259, -1.78], [-1.259, -1.259, -1.78], [-8.812, -5.036, -0.89], [-1.259, -2.518, -0.89], [-6.294, -5.036, -0.89], [-6.294, -2.518, -0.89], [-6.294, 0.0, -0.89], [-3.777, -5.036, -0.89], [-3.777, -2.518, -0.89], [-3.777, 0.0, -0.89], [-1.259, 0.0, -0.89], [-7.553, -7.553, 0.0], [-7.553, -5.036, 0.0], [-5.036, -7.553, 0.0], [-5.036, -5.036, 0.0], [-5.036, -2.518, 0.0], [-2.518, -7.553, 0.0], [-2.518, -5.036, 0.0], [-2.518, -2.518, 0.0], [-7.553, -2.518, 0.0], [-7.553, -6.294, 0.89], [-7.553, -3.777, 0.89], [-5.036, -6.294, 0.89], [-5.036, -3.777, 0.89], [-5.036, -1.259, 0.89], [-2.518, -6.294, 0.89], [-2.518, -3.777, 0.89], [-2.518, -1.259, 0.89], [-7.553, -1.259, 0.89], [-3.777, -1.259, 1.78], [-6.294, -6.294, 1.78], [-1.259, -1.259, 1.78], [-3.777, -6.294, 1.78], [-3.777, -3.777, 1.78], [-6.294, -1.259, 1.78], [-8.812, -6.294, 1.78], [-8.812, -3.777, 1.78], [-6.294, -3.777, 1.78], [-6.294, -7.553, 2.67], [-6.294, -5.036, 2.67], [-3.777, -7.553, 2.67], [-3.777, -5.036, 2.67], [-3.777, -2.518, 2.67], [-8.812, -7.553, 2.67], [-8.812, -5.036, 2.67], [-1.259, -2.518, 2.67], [-6.294, -2.518, 2.67], [-2.518, -2.518, 3.561], [-2.518, 0.0, 3.561], [-7.553, -2.518, 3.561], [-2.518, -7.553, 3.561], [-2.518, -5.036, 3.561], [-5.036, -2.518, 3.561], [-7.553, -7.553, 3.561], [-7.553, -5.036, 3.561], [-5.036, -5.036, 3.561], [-2.524, -6.296, 4.449], [-5.035, -1.257, 4.449], [-7.556, -3.777, 4.449], [-5.04, -3.775, 4.45], [-2.52, -1.258, 4.451], [-2.522, -3.776, 4.448], [-7.557, -6.295, 4.452], [-5.038, -6.294, 4.45], [-7.556, -1.26, 4.449], [-6.295, -1.263, 5.334], [-8.818, -3.77, 5.335], [-1.262, -1.259, 5.338], [-6.296, -6.292, 5.338], [-3.781, -6.297, 5.339], [-3.78, -3.773, 5.336], [-6.299, -3.775, 5.337], [-8.817, -6.294, 5.338], [-3.779, -1.259, 5.341], [-1.265, -2.515, 6.232], [-8.807, -7.557, 6.223], [-6.3, -5.033, 6.226], [-6.293, -2.517, 6.23], [-3.782, -5.036, 6.221], [-8.826, -5.032, 6.222], [-3.778, -7.554, 6.23], [-3.784, -2.516, 6.231], [-6.294, -7.55, 6.228], [-10.068, -7.545, 7.111], [-7.564, -5.044, 7.106], [-5.033, 0.003, 7.119], [-5.035, -5.04, 7.11], [-7.558, -2.517, 7.112], [-5.034, -2.519, 7.127], [-2.533, -5.039, 7.118], [-2.527, -2.516, 7.122], [-5.037, -7.544, 7.122], [-7.556, -3.786, 7.986], [-7.563, -1.253, 7.99], [-5.028, -3.785, 8.001], [-2.528, -3.775, 8.004], [-5.038, -1.259, 8.01], [-7.561, -6.293, 8.01], [-5.031, -6.285, 8.011], [-2.523, -6.291, 8.015], [-2.526, -1.251, 8.01], [-1.265, -3.775, 8.869], [-6.31, -1.246, 8.87], [-6.279, -3.814, 8.876], [-1.264, -1.238, 8.892], [-6.296, -6.268, 8.904], [-8.821, -6.327, 8.907], [-3.776, -6.28, 8.926], [-3.78, -3.773, 8.928], [-3.777, -1.264, 8.927], [-6.255, -5.039, 9.678], [-6.319, -0.032, 9.692], [-1.238, -2.516, 9.703], [-6.302, -2.542, 9.722], [-3.786, -7.547, 9.734], [-3.757, -5.006, 9.755], [-8.816, -5.023, 9.763], [-3.768, -2.503, 9.776], [-6.312, -7.542, 9.792], [-7.565, -2.778, 10.965], [-4.982, -7.559, 11.044], [-2.563, -4.84, 11.086], [-5.412, -0.116, 11.194], [-7.362, -5.064, 11.338], [-5.061, -2.392, 11.341], [-2.378, -2.409, 11.621], [-9.624, -6.527, 12.543], [-4.807, -5.715, 12.611], [-7.258, -1.698, 12.892], [-6.257, -3.868, 13.132], [-3.887, -0.397, 13.201], [-1.443, -0.257, 13.416], [-8.685, -4.075, 13.503], [-3.092, -2.606, 13.882], [-7.979, -6.279, 14.139], [-5.495, -1.658, 14.504], [-2.981, -5.395, 14.465], [-8.051, -2.467, 15.115], [-5.546, -6.256, 14.917], [-7.282, -0.103, 15.211], [-4.765, -3.936, 14.997], [-2.265, -0.875, 15.676], [-7.259, -4.679, 15.875], [-7.272, -7.534, 16.17], [-2.278, -3.722, 16.162], [-6.284, -2.232, 16.848], [-3.839, -5.978, 16.835], [-3.943, -2.204, 16.837], [-9.002, -5.985, 16.86], [-5.538, -4.448, 17.524], [-0.527, -0.658, 17.476], [-5.541, -7.332, 17.928], [-8.062, -3.547, 17.943], [-5.555, -0.588, 18.517], [-3.048, -4.364, 18.496], [-7.297, -5.808, 18.567], [-2.255, -2.022, 18.525], [-2.276, -6.567, 19.216], [-4.772, -2.809, 19.235], [-4.787, -5.634, 19.667], [-7.303, -1.851, 19.6], [-3.781, -0.368, 20.235], [-8.851, -4.129, 20.251], [-1.438, -0.342, 20.336], [-6.484, -4.099, 20.331], [-3.068, -2.57, 20.948], [-8.114, -6.32, 20.886], [-3.074, -5.525, 21.483], [-5.55, -1.704, 21.426]]}, "structure_relaxed_in_r2scan": {"lattice_angstrom": [[-7.553, 0.0, 0.0], [-2.518, -7.553, 0.0], [0.154, 1.574, 33.757]], "species": ["Si", "Si", "Rh", "Rh", "Rh", "Rh", "Rh", "Rh", "Rh", "Si", "Rh", "Si", "Si", "Si", "Si", "N", "N", "N", "N", "N", "N", "N", "N", "N", "C", "C", "C", "C", "C", "C", "C", "C", "C", "C", "C", "C", "C", "C", "C", "C", "C", "C", "C", "C", "C", "C", "C", "C", "C", "C", "C", "C", "C", "C", "C", "C", "C", "C", "C", "C", "C", "C", "C", "C", "C", "C", "C", "C", "C", "C", "C", "C", "C", "C", "C", "C", "C", "C", "C", "C", "C", "C", "C", "C", "C", "C", "C", "C", "C", "C", "C", "C", "C", "C", "C", "C", "C", "C", "C", "C", "C", "C", "C", "C", "C", "C", "C", "C", "C", "C", "C", "C", "C", "C", "C", "C", "C", "C", "C", "C", "C", "C", "C", "C", "C", "C", "C", "C", "C", "C", "C", "C", "C", "C", "C", "C", "C", "C", "C", "C", "C", "C", "C", "C", "C", "C", "C", "C", "C", "C", "C", "C", "C", "C", "C", "C", "C", "C", "C", "C", "C", "C", "C", "C", "C", "C", "C", "C", "C", "C", "C", "C", "C", "C", "C", "C", "C", "C", "C", "C", "C", "C", "C", "C", "C", "C", "C", "C", "C", "C", "C", "C", "C", "C", "C", "N", "N", "N", "N", "N", "N", "N", "N", "N", "Si", "Si", "Si", "Si", "Rh", "Rh", "Rh", "Rh", "Rh", "Rh", "Si", "Rh", "Si", "Rh", "Si", "Si", "Si", "Si", "Si", "Si", "Rh", "Rh", "Rh", "Rh", "Rh", "Rh", "Rh", "Rh", "Si", "Si", "Si", "Si", "Si", "Si", "Si", "Si", "Rh", "Rh", "Rh", "Rh", "Rh", "Rh", "Rh", "Rh", "Si", "Si", "Si", "Si", "Si", "Si"], "cartesian_positions_angstrom": [[-3.188, -0.27, -11.776], [-8.212, -4.053, -11.743], [-7.553, -1.776, -11.627], [-5.041, -5.43, -11.619], [-7.533, -6.208, -11.04], [-2.494, -2.525, -10.966], [-5.059, -1.457, -10.899], [-2.511, -5.265, -10.818], [-1.528, 0.007, -9.981], [-9.096, -7.56, -9.775], [-6.335, -3.748, -9.679], [-3.9, -4.017, -9.403], [-5.994, -6.211, -9.365], [-3.528, -1.288, -9.257], [-8.723, -3.727, -9.256], [-6.292, -7.544, -7.998], [-3.755, -2.539, -7.981], [-6.358, 0.007, -7.982], [-6.304, -2.482, -7.976], [-6.258, -5.046, -7.977], [-8.801, -5.015, -7.954], [-3.788, -5.024, -7.908], [-1.238, -2.517, -7.912], [-3.797, -7.583, -7.92], [-7.612, -7.555, -7.171], [-2.543, -7.556, -7.156], [-5.082, -2.52, -7.148], [-7.531, -2.516, -7.129], [-2.513, -5.033, -7.129], [-7.572, -5.029, -7.129], [-4.999, -7.557, -7.105], [-2.481, -2.53, -7.102], [-5.01, -5.018, -7.095], [-5.05, -1.256, -6.253], [-7.565, -6.3, -6.252], [-7.549, -1.259, -6.226], [-2.524, -6.291, -6.239], [-7.532, -3.775, -6.222], [-5.032, -3.765, -6.222], [-2.521, -1.267, -6.216], [-2.518, -3.778, -6.215], [-5.033, -6.293, -6.222], [-3.787, -1.258, -5.35], [-6.299, -1.252, -5.339], [-8.823, -6.292, -5.352], [-6.295, -6.298, -5.355], [-3.774, -6.296, -5.342], [-3.778, -3.773, -5.332], [-6.288, -3.776, -5.335], [-8.804, -3.779, -5.343], [-1.253, -1.262, -5.338], [-6.293, 0.01, -4.451], [-6.295, -5.04, -4.453], [-8.81, -5.033, -4.451], [-3.781, 0.001, -4.455], [-6.293, -2.519, -4.448], [-3.777, -5.039, -4.448], [-3.78, -2.514, -4.448], [-3.776, -7.553, -4.45], [-1.256, -2.522, -4.447], [-2.518, -5.036, -3.561], [-2.518, -2.518, -3.561], [-7.553, -5.036, -3.561], [-7.553, -2.518, -3.561], [-7.553, 0.0, -3.561], [-5.036, -5.036, -3.561], [-5.036, -2.518, -3.561], [-5.036, 0.0, -3.561], [-2.518, 0.0, -3.561], [-2.518, -3.777, -2.67], [-2.518, -1.259, -2.67], [-7.553, -3.777, -2.67], [-7.553, -1.259, -2.67], [-2.518, -6.294, -2.67], [-5.036, -3.777, -2.67], [-5.036, -1.259, -2.67], [-7.553, -6.294, -2.67], [-5.036, -6.294, -2.67], [-8.812, -6.294, -1.78], [-1.259, -3.777, -1.78], [-6.294, -6.294, -1.78], [-6.294, -3.777, -1.78], [-6.294, -1.259, -1.78], [-3.777, -6.294, -1.78], [-3.777, -3.777, -1.78], [-3.777, -1.259, -1.78], [-1.259, -1.259, -1.78], [-8.812, -5.036, -0.89], [-1.259, -2.518, -0.89], [-6.294, -5.036, -0.89], [-6.294, -2.518, -0.89], [-6.294, 0.0, -0.89], [-3.777, -5.036, -0.89], [-3.777, -2.518, -0.89], [-3.777, 0.0, -0.89], [-1.259, 0.0, -0.89], [-7.553, -7.553, 0.0], [-7.553, -5.036, 0.0], [-5.036, -7.553, 0.0], [-5.036, -5.036, 0.0], [-5.036, -2.518, 0.0], [-2.518, -7.553, 0.0], [-2.518, -5.036, 0.0], [-2.518, -2.518, 0.0], [-7.553, -2.518, 0.0], [-7.553, -6.294, 0.89], [-7.553, -3.777, 0.89], [-5.036, -6.294, 0.89], [-5.036, -3.777, 0.89], [-5.036, -1.259, 0.89], [-2.518, -6.294, 0.89], [-2.518, -3.777, 0.89], [-2.518, -1.259, 0.89], [-7.553, -1.259, 0.89], [-3.777, -1.259, 1.78], [-6.294, -6.294, 1.78], [-1.259, -1.259, 1.78], [-3.777, -6.294, 1.78], [-3.777, -3.777, 1.78], [-6.294, -1.259, 1.78], [-8.812, -6.294, 1.78], [-8.812, -3.777, 1.78], [-6.294, -3.777, 1.78], [-6.294, -7.553, 2.67], [-6.294, -5.036, 2.67], [-3.777, -7.553, 2.67], [-3.777, -5.036, 2.67], [-3.777, -2.518, 2.67], [-8.812, -7.553, 2.67], [-8.812, -5.036, 2.67], [-1.259, -2.518, 2.67], [-6.294, -2.518, 2.67], [-2.518, -2.518, 3.561], [-2.518, 0.0, 3.561], [-7.553, -2.518, 3.561], [-2.518, -7.553, 3.561], [-2.518, -5.036, 3.561], [-5.036, -2.518, 3.561], [-7.553, -7.553, 3.561], [-7.553, -5.036, 3.561], [-5.036, -5.036, 3.561], [-2.517, -6.295, 4.451], [-5.033, -1.258, 4.451], [-7.555, -3.776, 4.451], [-5.034, -3.776, 4.449], [-2.516, -1.258, 4.45], [-2.519, -3.777, 4.45], [-7.55, -6.295, 4.453], [-5.036, -6.295, 4.449], [-7.554, -1.26, 4.452], [-6.292, -1.267, 5.341], [-8.814, -3.773, 5.34], [-1.261, -1.261, 5.342], [-6.291, -6.294, 5.344], [-3.777, -6.295, 5.34], [-3.776, -3.775, 5.341], [-6.293, -3.777, 5.339], [-8.811, -6.288, 5.341], [-3.773, -1.262, 5.343], [-1.258, -2.516, 6.233], [-8.807, -7.556, 6.22], [-6.29, -5.034, 6.232], [-6.291, -2.522, 6.237], [-3.771, -5.036, 6.227], [-8.817, -5.03, 6.232], [-3.774, -7.555, 6.228], [-3.779, -2.519, 6.237], [-6.293, -7.554, 6.232], [-10.066, -7.548, 7.112], [-7.554, -5.042, 7.116], [-5.035, 0.002, 7.119], [-5.024, -5.041, 7.119], [-7.556, -2.517, 7.123], [-5.03, -2.521, 7.131], [-2.522, -5.039, 7.129], [-2.517, -2.51, 7.128], [-5.032, -7.549, 7.124], [-7.546, -3.78, 8.0], [-7.555, -1.254, 8.001], [-5.028, -3.785, 8.008], [-2.522, -3.77, 8.013], [-5.031, -1.261, 8.012], [-7.556, -6.297, 8.011], [-5.029, -6.29, 8.012], [-2.523, -6.298, 8.015], [-2.515, -1.253, 8.025], [-1.255, -3.781, 8.883], [-6.3, -1.246, 8.878], [-6.273, -3.828, 8.89], [-1.251, -1.228, 8.909], [-6.293, -6.261, 8.904], [-8.822, -6.318, 8.9], [-3.774, -6.281, 8.923], [-3.779, -3.782, 8.93], [-3.774, -1.261, 8.932], [-6.246, -5.048, 9.694], [-6.322, -0.018, 9.68], [-1.231, -2.527, 9.734], [-6.296, -2.543, 9.727], [-3.786, -7.541, 9.733], [-3.764, -5.012, 9.752], [-8.821, -5.023, 9.762], [-3.772, -2.499, 9.795], [-6.317, -7.538, 9.795], [-7.53, -2.816, 11.008], [-4.962, -7.522, 11.06], [-2.575, -4.849, 11.084], [-5.366, -0.076, 11.154], [-7.392, -5.105, 11.355], [-5.088, -2.356, 11.372], [-2.446, -2.412, 11.479], [-9.688, -6.536, 12.543], [-4.857, -5.68, 12.633], [-7.34, -1.691, 12.913], [-6.378, -3.903, 13.219], [-3.884, -0.381, 13.171], [-1.502, -0.209, 13.476], [-8.822, -4.054, 13.445], [-3.135, -2.57, 13.882], [-8.01, -6.27, 14.102], [-5.534, -1.636, 14.471], [-3.04, -5.378, 14.478], [-8.117, -2.467, 15.114], [-5.599, -6.231, 14.975], [-7.337, -0.105, 15.191], [-4.821, -3.907, 15.005], [-2.325, -0.861, 15.694], [-7.33, -4.666, 15.814], [-7.328, -7.525, 16.167], [-2.326, -3.698, 16.194], [-6.337, -2.222, 16.844], [-3.852, -5.962, 16.811], [-3.993, -2.191, 16.866], [-9.029, -5.965, 16.861], [-5.58, -4.439, 17.509], [-0.561, -0.647, 17.502], [-5.586, -7.289, 17.942], [-8.091, -3.509, 17.966], [-5.6, -0.567, 18.535], [-3.092, -4.338, 18.522], [-7.346, -5.756, 18.561], [-2.297, -1.99, 18.55], [-2.335, -6.548, 19.178], [-4.82, -2.781, 19.236], [-4.841, -5.604, 19.707], [-7.353, -1.815, 19.674], [-3.83, -0.342, 20.26], [-8.868, -4.11, 20.288], [-1.475, -0.288, 20.38], [-6.514, -4.058, 20.35], [-3.101, -2.546, 20.964], [-8.179, -6.33, 20.891], [-3.1, -5.478, 21.478], [-5.591, -1.69, 21.486]]}}], "notes_on_the_results": {"notes": ["the search could add or remove atoms at the chemical potentials given, as if from a reservoir, and the interface energy includes what that gained; had the two crystals been their only source, with pure elements left over, the same cells would give 3.59 J/m², or less if those elements reacted in turn"]}, "run_times": ["structure search with the learned potential PET-MAD (254 atoms): 1,540 s on 16 vCPUs (AMD EPYC).", "r²SCAN relaxation in our DFT code (254 atoms): 464 s on 16 vCPUs (Intel Xeon).", "r²SCAN single point in our DFT code (254 atoms): 1,645 s on 16 vCPUs (Intel Xeon)."]}